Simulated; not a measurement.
{"formula": "Rb4LaNp3O12", "space_group": "Im-3m", "property": "band gap", "method": {"name": "HSE06, without phonons or spin–orbit coupling", "program": "dft", "known_error": "We have no test on such magnets, and in our tests on four magnetic dioxides of actinides HSE06 missed the measured gap by 0.3 eV on average."}, "notes": ["HSE06 with spin–orbit coupling isn't set up here for magnets.", "Spin–orbit coupling, which is left out, splits a partly filled f shell, and may change this gap markedly.", "The remaining notes are on the crystal's structure and ground state.", "A partly filled 5f shell has several states in r²SCAN, and a calculation can end in one that is up to 0.1 eV per atom above the lowest, with another gap and another ranking of the magnetic orders.", "The ground state's moments on neptunium are the spins alone, without the orbital moments that spin–orbit coupling brings. The real moments on neptunium, and their order, may be quite different, or they may vanish.", "r²SCAN puts the filled 5f levels of neptunium too high and the empty ones too low, so the real gap may be much wider than r²SCAN's, as it was by 1.5 to 2 eV in our tests of three dioxides.", "The ground state's band edges weren't searched for again with spin–orbit coupling, so its gap with that may be too wide. The ground state's two gaps alone don't show whether spin–orbit coupling has inverted the bands.", "r²SCAN can choose the wrong magnetic order, or give one to a crystal that really has none."], "caution": "Some of these results are doubtful; see the notes after them.", "structure": {"cell": {"a": 8.72}, "sites": [["Rb", "8c", 0.25, 0.25, 0.25], ["La", "2a", 0, 0, 0], ["Np", "6b", 0, 0.5, 0.5], ["O", "12d", 0.25, 0, 0.5], ["O", "12e", 0.2735, 0, 0]], "relaxed_in": "r²SCAN", "starting_structure": "a calculated one from the Alexandria database"}, "values": {"band_gap_eV": 2.89, "gap_type": null, "least_direct_gap_eV": null, "band_gap_with_spin_orbit_eV": null}, "ground_state": {"method": "r²SCAN", "program": "dft", "energy_above_hull_meV_per_atom": 23, "band_gap_eV": 0.62, "band_gap_with_spin_orbit_eV": 0.36, "magnetic_order": "antiferromagnetic", "kind_of_order_is_decided_in_this_method": false}, "notes_on_the_results": {"notes": ["Whether the gap is direct is left open, since the calculated cell, of 40 atoms, is nearly 8 copies of a smaller one, whose bands it folds together.", "HSE06's state is the lower of two that were found with the d or f orbitals filled differently, by 3 meV per atom.", "The remaining notes are on the crystal's structure and ground state.", "The magnetic order is undecided, since the lowest states are too close to rank with confidence.", "The gap depends on the order: in r²SCAN and on the same k-points, another state, with a net moment of 2.0 μB per formula unit, has a gap that is 0.15 eV narrower.", "In its magnetic order, a distortion shifts atoms by up to 0.09 Å, which is averaged out in the structure that is given."]}, "run_times": {"this_property": ["HSE06 single point with band energies, 2 runs (40 atoms, 16 k-points, bands at 3 k-points, spin-polarised): 16 to 19 min each on 32 vCPUs (Intel Xeon).", "PBEsol+U single point, 2 runs (40 atoms, 4 k-points, spin-polarised): 35 to 47 s each on 4 vCPUs (Intel Xeon).", "PBEsol+U search for the lowest filling of the orbitals (40 atoms, 4 k-points, spin-polarised, light settings): 7.6 min on 4 vCPUs (Intel Xeon).", "Together these used 19 vCPU-hours."]}}